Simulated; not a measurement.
{"material": "amorphous Al₀.₈Sm₀.₂O₁.₀₉N₀.₂₇ on GaN", "family": "amorphous insulators on GaN and silicon carbide", "design": {"channel": "GaN", "host": "Al", "guest": "Sm", "share": 0.2, "nitrogen": 0.2}, "what": "one cell of amorphous Al₀.₈Sm₀.₂O₁.₀₉N₀.₂₇", "formula": "Al40Sm10N14O54", "method": "Quenched from the melt with the learned potential PET-MAD, which also gave the vibrations, and relaxed with its cell in r²SCAN (our DFT code). The gap with vibrations is from one snapshot, so its difference from the gap at rest is noisy. A gap is at Γ. It passes over one filled level for every 20 anions, and up to as many empty ones that are spread over fewer than ten atoms. Our DFT code is version 0.2.0, and VASP is version 6.6.1, in our patched build r10. PET-MAD gives forces in two ways, as the gradient of its energy and by a quicker direct prediction, which needn't agree with it. This cell was quenched with the gradient, and the glasses in the method's own check against measurements with the direct forces. The optical permittivity is from r²SCAN in VASP.", "check_against_measurements": {"summary": "Barriers for holes were compared with 18 photoemission values from three groups, mostly of simple oxides on GaN. A change of insulator within one group's values was 0.63 eV off, against 1.03 eV for predicting no change, but among the metal oxides alone it was hardly better than predicting no change. Barriers for electrons failed the same check (1.6 eV off, no better than no change), and oxynitrides, the interface's own dipole and the other properties are unchecked.", "properties": {"barrier for holes": {"bar": "missed, with an error in a change of 0.63 eV, where 0.5 was allowed and predicting no change gives 1.03", "least_change_taken_as_resolved": "0.65 eV"}}, "failed": {"barrier for electrons": "an error in a change of 1.63 eV, against a bar of 0.50 and 1.60 for predicting no change"}}, "known_limit": "Against 12 measured cases on GaN and SiC, ten of this method's conduction edges were within about 0.8 eV, as often high as low. MgO's was about 3 eV too low, and that of an oxide of Al and Ti 1.5 eV too high. So a change in the barrier for electrons between insulators was no better than predicting none. Where our DFT code holds a lanthanide's 4f shell in the core, it uses pslibrary's PAW files with an added f projector. That projector was set by agreement with VASP, so a repeat in VASP isn't wholly independent.", "caveats": ["The learned potential treated Sm as Y. DFT has Sm with its 4f shell in the core, so the edges leave out any 4f levels.", "By our own rule, a cell is partly crystallised if its cations' strongest Bragg peak is over half a perfect crystal's. Glassy ones have 0.15 to 0.4 of it, and some lie between.", "The hybrid's gaps of these glasses can miss those of real films by about 2 eV either way. Silica's is 9.9 eV against a measured 8.9 (Afanas'ev and Stesmans, 2000), and MgO's barriers on GaN are 2.3 eV for holes and 0.1 for electrons, against a measured 1.2 and 2.8 (Supardan and colleagues, 2019)."], "quench_ps": 13.8, "partly_crystallised": false, "density_g_cm3": 4.1, "optical_permittivity_zz": 3.315, "gap_ev": {"r2scan": 3.384, "hse06": 4.227, "dielectric_dependent_pbe0": 5.395, "dielectric_dependent_pbe0_with_vibrations": 5.218}, "cations": {"Al": {"anions_around": 4.275, "median_bond_angstrom": 1.824}, "Sm": {"anions_around": 6.9, "median_bond_angstrom": 2.398}}, "largest_force_left_ev_angstrom": 0.037, "structure_from_learned_potential": {"lattice_angstrom": [[11.308, 0.0, 0.0], [0.0, 11.308, 0.0], [0.0, 0.0, 11.308]], "sites_fractional": [["Al", 0.0191, 0.7093, 0.0196], ["O", 0.7685, 0.8673, 0.2648], ["Al", 0.5129, 0.4644, 0.5804], ["O", 0.5416, 0.4678, 0.0885], ["O", 0.3405, 0.7705, 0.4823], ["O", 0.4744, 0.5647, 0.4624], ["O", 0.8068, 0.2274, 0.3996], ["Al", 0.7272, 0.3325, 0.7281], ["O", 0.6639, 0.2548, 0.9975], ["Al", 0.8752, 0.4853, 0.884], ["N", 0.0025, 0.5968, 0.8968], ["Sm", 0.3165, 0.2321, 0.0328], ["N", 0.6723, 0.0661, 0.5407], ["N", 0.1522, 0.5304, 0.3048], ["Al", 0.4074, 0.7977, 0.1135], ["O", 0.1295, 0.3592, 0.6123], ["O", 0.7702, 0.0768, 0.1545], ["O", 0.0445, 0.1957, 0.8142], ["O", 0.1073, 0.9332, 0.7295], ["O", 0.1802, 0.7919, 0.2583], ["O", 0.9357, 0.2365, 0.091], ["O", 0.5941, 0.5891, 0.6378], ["O", 0.3162, 0.9721, 0.3588], ["O", 0.8516, 0.3306, 0.8369], ["O", 0.7924, 0.4811, 0.024], ["Al", 0.9257, 0.6923, 0.7835], ["Al", 0.3714, 0.9689, 0.9608], ["O", 0.2259, 0.3235, 0.8722], ["Al", 0.651, 0.8016, 0.1864], ["Al", 0.0585, 0.59, 0.4224], ["Al", 0.2177, 0.6415, 0.2069], ["Sm", 0.5414, 0.5289, 0.2853], ["Al", 0.4082, 0.0112, 0.2364], ["O", 0.5218, 0.0721, 0.3337], ["Sm", 0.7905, 0.5706, 0.54], ["O", 0.6415, 0.432, 0.8326], ["Al", 0.5962, 0.1948, 0.5969], ["Al", 0.6573, 0.5769, 0.7771], ["O", 0.6687, 0.653, 0.2139], ["O", 0.5622, 0.325, 0.3317], ["O", 0.1562, 0.6089, 0.5465], ["Al", 0.4651, 0.697, 0.5583], ["Al", 0.8428, 0.1034, 0.5474], ["O", 0.239, 0.0007, 0.8837], ["Al", 0.2411, 0.0276, 0.7239], ["O", 0.5143, 0.8695, 0.2081], ["N", 0.3702, 0.4125, 0.6459], ["N", 0.4485, 0.8262, 0.9479], ["Al", 0.7931, 0.1762, 0.0417], ["O", 0.4559, 0.0994, 0.948], ["Al", 0.1659, 0.9202, 0.1636], ["N", 0.8138, 0.5776, 0.7546], ["O", 0.5484, 0.8273, 0.5634], ["Al", 0.4451, 0.2214, 0.3452], ["Al", 0.0271, 0.9985, 0.4084], ["Al", 0.6509, 0.4155, 0.9928], ["Al", 0.3935, 0.5153, 0.0724], ["Al", 0.1612, 0.2674, 0.741], ["Al", 0.1225, 0.8876, 0.8822], ["N", 0.6453, 0.3582, 0.5745], ["O", 0.1943, 0.7513, 0.8523], ["Al", 0.2348, 0.8459, 0.3984], ["Al", 0.8972, 0.1705, 0.7693], ["Al", 0.217, 0.4899, 0.6236], ["O", 0.4453, 0.3313, 0.9072], ["O", 0.0768, 0.875, 0.0389], ["O", 0.8444, 0.2427, 0.6386], ["O", 0.7344, 0.4801, 0.3596], ["N", 0.1122, 0.8893, 0.4923], ["O", 0.0993, 0.281, 0.2899], ["O", 0.315, 0.3139, 0.4002], ["N", 0.3168, 0.9418, 0.1141], ["O", 0.3752, 0.1692, 0.2094], ["N", 0.875, 0.9504, 0.4532], ["O", 0.6219, 0.206, 0.7558], ["O", 0.9421, 0.7688, 0.6499], ["O", 0.0053, 0.1249, 0.4983], ["Sm", 0.0007, 0.3085, 0.4663], ["Al", 0.6956, 0.3385, 0.4144], ["N", 0.255, 0.1684, 0.6618], ["Sm", 0.7214, 0.8835, 0.6068], ["Al", 0.3411, 0.4197, 0.8183], ["Al", 0.6114, 0.8185, 0.916], ["O", 0.3043, 0.4007, 0.1434], ["O", 0.9078, 0.7245, 0.1199], ["Sm", 0.2188, 0.772, 0.6451], ["Sm", 0.7125, 0.0548, 0.3359], ["O", 0.937, 0.8299, 0.8811], ["O", 0.9421, 0.6815, 0.3588], ["O", 0.5814, 0.6702, 0.8697], ["O", 0.9535, 0.489, 0.4837], ["O", 0.7464, 0.7384, 0.4799], ["O", 0.1359, 0.1505, 0.059], ["O", 0.3569, 0.5582, 0.9221], ["O", 0.2094, 0.5229, 0.7724], ["O", 0.7028, 0.886, 0.8093], ["Al", 0.3268, 0.2709, 0.5626], ["Al", 0.421, 0.6938, 0.8514], ["O", 0.6967, 0.8404, 0.042], ["N", 0.8733, 0.0817, 0.928], ["Sm", 0.4433, 0.9753, 0.5132], ["N", 0.8827, 0.0181, 0.6892], ["Al", 0.9955, 0.9141, 0.613], ["O", 0.3889, 0.6837, 0.7003], ["Al", 0.1711, 0.6007, 0.8992], ["Al", 0.2227, 0.3865, 0.2848], ["Al", 0.8443, 0.9516, 0.8294], ["Al", 0.8499, 0.8042, 0.3875], ["N", 0.3795, 0.6454, 0.1686], ["O", 0.4571, 0.1892, 0.5207], ["O", 0.1551, 0.6379, 0.0596], ["O", 0.0555, 0.0225, 0.2462], ["Al", 0.0518, 0.1774, 0.1891], ["Sm", 0.8396, 0.57, 0.2087], ["O", 0.3411, 0.9291, 0.6677], ["Al", 0.0143, 0.172, 0.9644], ["Al", 0.5459, 0.2129, 0.8924], ["Sm", 0.869, 0.9167, 0.0946]]}, "structure_after_r2scan": {"lattice_angstrom": [[11.504, 0.188, -0.051], [0.188, 11.293, 0.177], [-0.051, 0.177, 11.364]], "sites_fractional": [["Al", 0.0115, 0.7035, 0.0088], ["O", 0.7709, 0.8533, 0.2686], ["Al", 0.5087, 0.4626, 0.5845], ["O", 0.5479, 0.4713, 0.0829], ["O", 0.3385, 0.7752, 0.4865], ["O", 0.4652, 0.5647, 0.4674], ["O", 0.7762, 0.2071, 0.404], ["Al", 0.7203, 0.326, 0.7317], ["O", 0.6639, 0.2584, 0.9987], ["Al", 0.879, 0.4816, 0.8804], ["N", 0.0089, 0.588, 0.8938], ["Sm", 0.3107, 0.2308, 0.0281], ["N", 0.6634, 0.0571, 0.5488], ["N", 0.1659, 0.533, 0.293], ["Al", 0.4141, 0.8028, 0.1146], ["O", 0.1026, 0.3912, 0.6441], ["O", 0.7644, 0.0721, 0.1524], ["O", 0.0421, 0.196, 0.8186], ["O", 0.108, 0.9444, 0.7377], ["O", 0.1826, 0.7976, 0.2563], ["O", 0.9297, 0.23, 0.0902], ["O", 0.587, 0.5837, 0.6396], ["O", 0.3063, 0.9741, 0.3529], ["O", 0.8505, 0.3301, 0.8334], ["O", 0.7975, 0.4777, 0.0194], ["Al", 0.9275, 0.6902, 0.7865], ["Al", 0.3813, 0.9754, 0.9576], ["O", 0.2218, 0.342, 0.8688], ["Al", 0.6553, 0.7951, 0.1889], ["Al", 0.0678, 0.5783, 0.407], ["Al", 0.2218, 0.6497, 0.1985], ["Sm", 0.537, 0.5328, 0.2882], ["Al", 0.3974, 0.0182, 0.237], ["O", 0.5067, 0.0748, 0.3359], ["Sm", 0.8154, 0.5417, 0.5364], ["O", 0.6432, 0.4334, 0.8315], ["Al", 0.5929, 0.1868, 0.6069], ["Al", 0.6601, 0.579, 0.773], ["O", 0.6752, 0.6455, 0.2161], ["O", 0.5451, 0.3262, 0.3403], ["O", 0.1531, 0.6079, 0.5335], ["Al", 0.4666, 0.694, 0.5616], ["Al", 0.8302, 0.1109, 0.5418], ["O", 0.2519, 0.018, 0.878], ["Al", 0.2317, 0.0406, 0.7152], ["O", 0.519, 0.8657, 0.2121], ["N", 0.3627, 0.4137, 0.6472], ["N", 0.4558, 0.8301, 0.9497], ["Al", 0.7903, 0.1725, 0.0408], ["O", 0.4642, 0.1029, 0.9555], ["Al", 0.1686, 0.9278, 0.159], ["N", 0.8154, 0.5824, 0.7546], ["O", 0.5546, 0.8163, 0.549], ["Al", 0.4343, 0.2221, 0.3496], ["Al", 0.014, 0.9953, 0.4049], ["Al", 0.6574, 0.4199, 0.9907], ["Al", 0.4009, 0.5186, 0.069], ["Al", 0.1482, 0.2827, 0.7503], ["Al", 0.1459, 0.9019, 0.8883], ["N", 0.6346, 0.3509, 0.5791], ["O", 0.2051, 0.7617, 0.8608], ["Al", 0.2298, 0.8498, 0.3992], ["Al", 0.8976, 0.167, 0.7671], ["Al", 0.21, 0.497, 0.6273], ["O", 0.4413, 0.333, 0.901], ["O", 0.0815, 0.8924, 0.0325], ["O", 0.8303, 0.2388, 0.6423], ["O", 0.7293, 0.4659, 0.3658], ["N", 0.1124, 0.8997, 0.4958], ["O", 0.1126, 0.2831, 0.2678], ["O", 0.2998, 0.3097, 0.4081], ["N", 0.32, 0.9488, 0.1098], ["O", 0.3612, 0.1777, 0.2157], ["N", 0.8724, 0.9394, 0.4561], ["O", 0.6193, 0.2023, 0.7641], ["O", 0.9681, 0.7687, 0.6617], ["O", 0.9832, 0.1292, 0.4783], ["Sm", 0.0754, 0.2896, 0.4728], ["Al", 0.6804, 0.3286, 0.4198], ["N", 0.2216, 0.1863, 0.6451], ["Sm", 0.7251, 0.872, 0.6116], ["Al", 0.341, 0.4303, 0.8165], ["Al", 0.6173, 0.8178, 0.9193], ["O", 0.314, 0.405, 0.1359], ["O", 0.9177, 0.7123, 0.1233], ["Sm", 0.2142, 0.7693, 0.65], ["Sm", 0.6992, 0.0411, 0.3347], ["O", 0.9234, 0.8165, 0.8938], ["O", 0.9478, 0.6739, 0.3624], ["O", 0.5876, 0.6735, 0.8668], ["O", 0.9723, 0.4586, 0.4424], ["O", 0.7614, 0.7183, 0.489], ["O", 0.1297, 0.1462, 0.0555], ["O", 0.3616, 0.563, 0.9205], ["O", 0.221, 0.5535, 0.7651], ["O", 0.7038, 0.8912, 0.8149], ["Al", 0.3315, 0.2737, 0.5712], ["Al", 0.4282, 0.6999, 0.854], ["O", 0.6983, 0.8349, 0.0461], ["N", 0.8708, 0.0808, 0.9262], ["Sm", 0.4411, 0.9695, 0.5119], ["N", 0.8856, 0.0176, 0.6895], ["Al", 0.9974, 0.9173, 0.6178], ["O", 0.3978, 0.6961, 0.7044], ["Al", 0.1769, 0.6091, 0.9002], ["Al", 0.2282, 0.3883, 0.2684], ["Al", 0.8446, 0.9496, 0.8315], ["Al", 0.853, 0.7928, 0.3935], ["N", 0.3812, 0.6498, 0.1616], ["O", 0.4528, 0.1862, 0.5339], ["O", 0.1543, 0.6472, 0.0548], ["O", 0.0526, 0.0234, 0.2452], ["Al", 0.051, 0.1775, 0.185], ["Sm", 0.8478, 0.5518, 0.2133], ["O", 0.3351, 0.9421, 0.6684], ["Al", 0.0058, 0.165, 0.9652], ["Al", 0.5472, 0.218, 0.8985], ["Sm", 0.8738, 0.9101, 0.098]]}, "run_times": ["r²SCAN and HSE06 on the channel's crystal in our DFT code (4 atoms): 11 s on 16 vCPUs (Intel Xeon).", "melt and quench of the insulator on the channel with PET-MAD, 10 runs (306 atoms): 788 to 1,403 s each on 16 vCPUs (AMD EPYC, Intel Xeon).", "r²SCAN relaxation of the stack in our DFT code, 10 runs (396 atoms): 362 to 858 s each on 16 vCPUs (AMD EPYC, Intel Xeon).", "melt, quench and vibrations of the glass with PET-MAD, on its energy's gradient, 6 runs (118 atoms): 3,315 to 3,789 s each on 4 vCPUs (AMD EPYC).", "r²SCAN relaxation of the glass in our DFT code, 6 runs (118 atoms): 130 to 317 s each on 16 vCPUs (AMD EPYC, Intel Xeon).", "levels of the glass in our DFT code, once with HSE06 and twice with dielectric-dependent PBE0, 6 runs (118 atoms): 250 to 308 s each on 16 vCPUs (AMD EPYC, Intel Xeon)."]}